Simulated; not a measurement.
{"material": "amorphous Zr₃₂Si₁₇Te₅₁ oxide", "nominal_atomic_percent": {"O": 66.67, "Si": 5.67, "Te": 17.0, "Zr": 10.67}, "how_its_cells_were_made": "The learned potential PET-MAD-S 1.6 cooled 6 melts of about 100 atoms (starting temperature 3300 to 4000 K) at 73 to 89 K/ps, with its pressure corrected to DFT's, to 45% of their starting temperature, and then to 300 K in a few ps. VASP, in r²SCAN+rVV10 without spin, then relaxed each glass's atoms and volume at 0 K. Springs kept the hot anions from pairing. So fast a quench leaves more disorder than a real glass has, and the composition may really crystallise or unmix.", "cell": "Number 2 of 6. One cell's values scatter about the glass's.", "atoms_in_the_cell": {"O": 66, "Si": 5, "Te": 17, "Zr": 11}, "structure": {"method": "A learned potential's quench, last relaxed in r²SCAN+rVV10 by our DFT code.", "cubic_cell_side_angstrom": 11.325, "positions_angstrom": {"O": [[10.01, 2.29, 10.55], [1.33, 4.39, 9.31], [3.49, 1.75, 2.77], [10.3, 8.13, 1.15], [1.6, 0.33, 2.58], [10.06, 4.14, 2.33], [1.38, 0.99, 4.99], [6.32, 10.57, 3.37], [0.87, 8.31, 6.1], [6.76, 3.69, 8.54], [0.39, 1.52, 8.52], [9.89, 9.24, 5.9], [4.06, 3.62, 9.21], [2.2, 2.66, 7.23], [4.24, 4.89, 4.89], [4.77, 0.66, 4.91], [9.43, 4.74, 9.0], [3.94, 7.25, 1.23], [5.0, 2.57, 6.73], [3.49, 9.83, 10.14], [2.23, 9.45, 1.06], [1.04, 1.38, 10.94], [9.46, 2.87, 7.32], [8.95, 7.44, 7.89], [8.69, 0.81, 8.82], [8.51, 9.94, 2.21], [10.09, 10.1, 8.42], [3.27, 0.83, 8.91], [7.26, 3.85, 2.71], [0.31, 10.2, 10.97], [7.93, 4.0, 0.24], [10.47, 10.99, 3.59], [10.51, 1.25, 1.63], [3.88, 7.1, 6.33], [2.33, 7.1, 8.67], [3.81, 10.02, 2.86], [1.34, 9.44, 8.37], [6.51, 10.88, 0.72], [8.24, 6.2, 3.84], [2.67, 9.94, 5.3], [11.05, 7.89, 9.77], [11.3, 6.22, 7.7], [1.33, 7.19, 0.23], [5.61, 7.09, 4.33], [7.51, 9.15, 9.44], [3.01, 2.7, 4.84], [6.93, 5.43, 6.27], [8.61, 6.95, 10.79], [5.85, 7.33, 10.66], [3.02, 7.08, 3.88], [3.72, 4.43, 2.35], [0.94, 5.77, 2.4], [9.25, 10.92, 11.2], [6.32, 8.46, 1.76], [8.28, 0.45, 5.23], [7.2, 1.81, 10.58], [4.12, 10.01, 7.57], [5.32, 2.79, 0.92], [10.6, 0.23, 6.39], [0.2, 4.12, 6.61], [10.34, 2.41, 4.7], [1.15, 2.97, 3.0], [6.14, 5.89, 1.54], [2.74, 3.11, 0.1], [5.65, 11.26, 9.25], [0.76, 8.88, 3.19]], "Si": [[5.52, 7.33, 0.91], [2.02, 1.68, 3.6], [4.15, 6.52, 4.85], [6.91, 9.95, 1.98], [4.16, 10.77, 9.01]], "Te": [[9.78, 4.84, 7.15], [1.75, 5.47, 7.85], [4.53, 3.32, 3.71], [3.06, 11.09, 1.46], [7.97, 5.41, 1.93], [4.79, 10.17, 4.5], [9.29, 1.16, 3.77], [0.09, 4.55, 3.52], [11.27, 2.6, 0.62], [4.14, 4.25, 0.45], [5.16, 4.19, 7.79], [10.64, 6.78, 11.22], [3.46, 1.41, 6.43], [8.95, 10.7, 6.79], [7.27, 6.93, 5.29], [7.21, 2.44, 1.07], [7.48, 7.29, 9.31]], "Zr": [[10.8, 8.32, 7.69], [2.1, 7.58, 2.18], [2.72, 8.67, 7.0], [2.16, 2.42, 9.42], [10.33, 10.15, 1.44], [10.65, 0.2, 9.76], [1.71, 8.83, 10.31], [0.13, 2.06, 6.57], [0.6, 9.93, 4.8], [8.49, 2.85, 9.24], [7.37, 11.02, 10.19]]}}, "density": {"method": "The volume that VASP's r²SCAN+rVV10 gave after the learned potential's quench.", "known_error": "It was 4% from the measured density (root mean square) in 45 oxide glasses and dense films.", "g_per_cm3": 4.99}, "thermal_conductivity": {"method": "Calculated by the harmonic theory of Allen and Feldman, in r²SCAN+rVV10 without spin, by our plane-wave PAW DFT code. That relaxed the cell's atoms again at its volume, to 0.003 eV/Å, and found its force constants by perturbation theory, at 500 eV and Γ. They were interpolated to 4×4×4 wavevectors, with the long-ranged forces of the Born charges. A mode's diffusivity sums its couplings to the others by the heat flux, and we gave that sum's delta function a Gaussian's standard deviation of 1.1 meV, which is four spacings of the lower half of the modes. The modes have Bose–Einstein statistics, and the structure is frozen at every temperature. Anharmonicity, the long free paths of sound waves, any electrons' heat and a film's interfaces are left out.", "known_error": "It usually reads low, and it failed its check on films. For about 55 bulk oxide glasses at room temperature, it gave a median 0.8 of the measured value, and 0.65 to 1.1 for eight in ten. About a quarter of those were measured as diffusivities, which we multiplied by our own heat capacities. For 19 oxide and nitride films the median was 0.8 too, but that range was 0.5 to 1.6, and it predicted the changes between one laboratory's films no better than assuming none. In–Zn and In–Ga–Zn oxides read 0.45 to 0.75, and no oxide of Hf or Zr could be checked. Other temperatures are nearly unchecked, and the cold values can be much lower still, as Si₃N₄'s was at 100 K.", "at_300_k_w_per_m_k": 0.608, "along_x_y_and_z_at_300_k_w_per_m_k": [0.62, 0.595, 0.608], "by_temperature_w_per_m_k": {"100 K": 0.332, "150 K": 0.44, "200 K": 0.516, "250 K": 0.569, "300 K": 0.608, "400 K": 0.657, "500 K": 0.685, "600 K": 0.702}}, "dielectric_response": {"method": "Perturbation theory in r²SCAN+rVV10 by our DFT code, on a shifted 2×2×2 mesh, with the ions' part from the harmonic modes at Γ. One soft mode can dominate that part in a cell.", "known_error": "These weren't themselves checked against measurements. In 356 oxide cells both constants were a median 2% above those of a method in VASP, whose static constant erred by about 25% against measured oxides. That one was 1.6 to 1.8 times too high for five of nine films with much La or Zr, and only 0.4 to 0.6 of the four highest measured constants, those of Nb₂O₅, SrTa₂O₆, LaLuO₃ and a bismuth borate.", "electronic_dielectric_constant": 4.11, "static_dielectric_constant": 15.3, "mean_born_charges_e": {"O": -2.2, "Si": 3.79, "Te": 4.09, "Zr": 5.18}}, "run_times": ["r²SCAN+rVV10 relaxation, perturbation theory with a field and Allen–Feldman sums in our DFT code (99 atoms): 639 s on 16 vCPUs (AMD EPYC)."]}